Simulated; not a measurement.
{"formula": "AgGaI4", "space_group": "I-4", "property": "electric field gradients and quadrupole couplings", "method": {"name": "r²SCAN+rVV10", "program": "dft", "known_error": "In our tests on 74 crystals, 83 quadrupole couplings of various elements lay typically 10% from the measured ones, and within 25% four times in five, though small ones can be far off."}, "notes": ["The gradients are for atoms at rest. Vzz is the tensor's principal value of largest size. A coupling is the size of eQVzz/h, for the isotope's tabulated quadrupole moment Q (Stone, IAEA, INDC(NDS)-0833, 2021).", "Spin–orbit coupling is left out, which can move the gradients at and beside I. In our tests it moved some heavy elements' by next to nothing, and Bi's in Bi₂Se₃ by over half.", "The remaining notes are on the crystal's structure and ground state.", "r²SCAN+rVV10 puts Cu's and Ag's filled d levels too high, so such a compound's gap is typically 1 to 2 eV too narrow, and can close.", "With spin–orbit coupling a gap in r²SCAN+rVV10 is usually too narrow, so it needn't be nearer the real one than the gap without."], "structure": {"cell": {"a": 6.291, "c": 11.616}, "sites": [["Ag", "2a", 0, 0, 0], ["Ga", "2c", 0, 0.5, 0.25], ["I", "8g", 0.2198, 0.2409, 0.3727]], "relaxed_in": "r²SCAN+rVV10", "starting_structure": "a calculated one, made by putting other elements into a structure from the Materials Project or the Crystallography Open Database and relaxing it with the learned potential PET-OMat"}, "values": {"sites": {"Ag": {"Vzz_1e21_V_per_m2": 0.7, "asymmetry": 0.0}, "Ga": {"Vzz_1e21_V_per_m2": 0.7, "asymmetry": 0.0, "isotope": "69Ga", "quadrupole_coupling_size_MHz": 2.88, "highest_NQR_line_MHz": 1.44}, "I": {"Vzz_1e21_V_per_m2": 52.9, "asymmetry": 0.59, "Vzz_axis": "towards a neighbouring Ga", "isotope": "127I", "quadrupole_coupling_size_MHz": 880, "highest_NQR_line_MHz": 249}}}, "ground_state": {"method": "r²SCAN+rVV10", "program": "dft", "energy_above_hull_meV_per_atom": 0, "magnetic_order": "none"}, "notes_on_the_results": {"notes": ["By Löwdin's projections, I's p orbital along the axis of Vzz holds 1.48 electrons, and the two across it 1.87 each on average. These counts move charge from anions to cations, so they compare only between sites with like neighbours, and to about 0.03 electron. In our tests such counts followed large changes of a gradient, but not always those of about 10%."]}, "run_times": {"this_property": ["r²SCAN+rVV10 single point with electric field gradients (6 atoms, 200 k-points): 32 s on 4 vCPUs (AMD EPYC).", "r²SCAN+rVV10 single point (6 atoms, 200 k-points): 38 s on 4 vCPUs (AMD EPYC).", "Together these used 4.7 vCPU-minutes."]}}